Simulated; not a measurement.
{"formula": "SrCuPdF6", "space_group": "C2", "property": "Bader charges", "method": {"name": "r²SCAN+U (U = 3 eV on Cu), with Bader's analysis of the density", "program": "our DFT code", "known_error": "In our tests on over 100 crystals, our DFT code's and VASP's mean charges of an element differed by 0.01 e in the median, and by about 0.3 e at most, in perchlorates, where our DFT code's match a calculation with all the electrons."}, "notes": ["A Bader charge is not an oxidation state: in a salt it's usually smaller, and in an alloy it also counts how the atoms share the space.", "Our own script averages the atoms' charges, and gives any maximum of the density on a bond between two like atoms of a non-metal or metalloid to those atoms.", "The remaining notes are on the crystal's structure and ground state.", "r²SCAN+U can choose the wrong magnetic order, or give one to a crystal that really has none.", "Where Cu is beyond divalent, the gap and the moments can be false: r²SCAN with a U gave both to LaCuO₃, whose films are paramagnetic metals (Wang et al., arXiv:2504.07369, 2025).", "With a U, an order of the d orbitals can distort a crystal far more than it really does."], "caution": "The crystal's structure or ground state is in some doubt; see the notes after the results.", "structure": {"cell": {"a": 5.374, "b": 9.636, "c": 5.212, "beta": 91.18}, "sites": [["Sr", "2a", 0, 0, 0], ["Cu", "2b", 0, 0.665, 0.5], ["Pd", "2b", 0, 0.333, 0.5], ["F", "4c", 0.1463, 0.5036, 0.2808], ["F", "4c", 0.1629, 0.8161, 0.27], ["F", "4c", 0.2024, 0.1686, 0.2944]], "relaxed_in": "r²SCAN+U (U = 3 eV on Cu)", "starting_structure": "a calculated one from the Alexandria database"}, "values": {"mean_charges_e": {"Sr": 1.75, "Cu": 1.46, "Pd": 1.3, "F": -0.75}, "mean_basin_volumes_Å3": {"Sr": 17.8, "Cu": 8.7, "Pd": 15.1, "F": 15.5}}, "ground_state": {"method": "r²SCAN+U", "program": "our DFT code", "energy_above_hull_meV_per_atom": 57, "magnetic_order": "ferromagnetic", "kind_of_order_is_decided_in_this_method": false}, "notes_on_the_results": {"notes": ["The remaining notes are on the crystal's structure and ground state.", "The crystal's relaxation began in space group P312 with 9 atoms in the primitive cell, and didn't keep that symmetry.", "The magnetic order is undecided, since the lowest states are too close to rank with confidence.", "The gap depends on the order: in r²SCAN+U and on the same k-points, another state, with opposed spins and no net moment, has a gap that is 0.09 eV wider.", "The crystal has moments on Pd, which has no U, and in our tests on such compounds the gap in r²SCAN+U was typically a third of HSE06's."]}, "run_times": {"this_property": ["Our DFT code, r²SCAN+U single point with Bader charges (9 atoms, 288 k-points, spin-polarised): 33 s on 16 vCPUs (AMD EPYC)."]}}